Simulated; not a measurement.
{"material": "anatase TiO₂ with 1 Ca for Ti and 1 O vacancy in 8 formula units, in the lowest arrangement found, stress-free", "wanted": "its permittivity, soft modes and gap, as a capacitor's dielectric", "series": ["anatase TiO₂ with 1 M for Ti and 1 O vacancy in 8 formula units, in the lowest arrangement found, stress-free: M changes", "anatase TiO₂ with n times 1 Ca for Ti and 1 O vacancy, in the lowest arrangement found, stress-free: the share changes", "anatase TiO₂ with 1 Ca for Ti in 8 formula units, made neutral, in the lowest arrangement found, stress-free: what makes it neutral changes"], "method": "Plane-wave PAW DFT in VASP 6.6.1 (a patched build, r10 and r13), at 0 K and without spin, in a neutral periodic cell, Ti₇CaO₁₅. It has a cutoff of 600 eV, mostly the GW potentials, a correction for Pulay stress, and 8 k-points, moved a quarter of a step off Γ. The learned potential PET-MAD relaxed all 5 distinct arrangements of the added and missing atoms. It then searched for distortions from 184 shaken starts, and PBEsol relaxed its lowest 2 minima and went on from the lowest. The arrangements had two searches, of which the second and longer favoured symmetric ones, and replaced the first only if PBEsol put it 3 meV per formula unit lower. Each functional relaxed the atoms and the lattice itself, and went on downhill wherever a vibration at Γ was unstable, alone or with a strain, whose stiffness was taken from the learned potential. So only distortions with this cell's period were tried. PBEsol had put another form of the anatase cell, with 11.4% less volume, within 30 meV per formula unit of its own, so r²SCAN+rVV10 and the LDA then relaxed it too. Since the functionals then had different forms of the anatase cell, PBEsol relaxed another functional's form too. That gave no minimum of this phase over 0.5 meV per formula unit below the one that each functional already had, which may be such a form itself. Each functional's values are for the lowest minimum of this phase that it reached, to within 0.5 meV per formula unit, and any force constants that it takes from PBEsol are for PBEsol's own relaxation of that form or of its start. Force constants are by central differences: along all 66 directions in PBEsol, and along the soft and polar ones (14 in r²SCAN+rVV10 and 16 in the LDA) in the others, with PBEsol's between the rest. Optical permittivities and Born charges are by perturbation theory, which VASP doesn't have for meta-GGAs. So each permittivity that is labelled r²SCAN+rVV10 has that functional's structure and forces, but PBEsol's optical part and Born charges on that structure. For fields of 1 MV/cm, the atoms are relaxed at fixed strain under the field's forces on their zero-field Born charges, with the symmetry that the field leaves. Gaps are on a finer mesh through Γ. A hybrid's is for the r²SCAN+rVV10 structure, as PBEsol's gap there plus the hybrid's change from it on a coarse mesh. The dielectric-dependent hybrid is PBE0 with its share of exact exchange set to 1 over PBEsol's mean optical permittivity there.", "definitions": "Permittivities are relative and at fixed strain, for one domain with classical ions at 0 K, and have no part from moving walls, hopping defects or carriers. a, b and c are the conventional axes of the ideal anatase structure, as this cell deforms them. Where it shears them, values along a, b and c are along the three perpendicular directions that lie nearest to them. A mean is a third of the trace. A numerical range is for every force constant being 0.1 eV/Å² stiffer or softer, and a permittivity is given as over a value where a direction that carries a dipole is too flat to resolve. The permittivity between two fields is the change in electric displacement over the change in field, each applied to the relaxed cell. An axis's soft mode is the lowest transverse vibration that gives at least a tenth of the ions' permittivity along it, or else the one that gives most. Where several give about a tenth, a slight change in the forces can change which that is. A negative frequency is an imaginary one. A polar distortion is one that allows a polarisation which the ions on their ideal sites wouldn't, and may be only a dopant's off-centring. Shifts are from the nearest ideal sites, less the anions' mean shift. Their polarisation has no part from the electrons, and includes that of the atoms that move around a dopant or vacancy, which isn't ferroelectricity. Space groups hold within 0.012 Å, and coordinations are Hoppe's effective ones. A cell's framework is the bonds of the cations on Ti's sites, up to 1.3 times each one's mean length. The cell counts as its phase while it keeps most of the ideal framework's bonds, gains few others, and keeps roughly its shape, so it may be tilted, distorted, or rebuilt around a dopant.", "known_errors": ["Against measurements, where the first method is judged by marks that were set beforehand. In these checks alone, a cell with any polar distortion counts as having a 1/ε of 0, since none of the measured crystals is ferroelectric.", "1/ε of rutile, anatase, SnO₂ and GeO₂ at room temperature, in r²SCAN+rVV10, PBEsol and the LDA: 7 values are off by a mean 27%, 31% and 21%, or with signs −23%, −31% and −19% (mark 20%). That misses.", "1/ε of rutile, titanates and BaZrO₃ under 50 K, in r²SCAN+rVV10, PBEsol and the LDA: 6 values are off by a mean 32%, 49% and 31%, or with signs −27%, −49% and −2.7% (mark 20%). That misses.", "1/ε between undoped oxides or their axes, in r²SCAN+rVV10, PBEsol and the LDA: 20 changes are off by 23%, 24% and 26% of their mean size (mark 50%); the sign is right in 20, 20 and 20 of 20 (mark 80%). That passes. Scored again afterwards, with each polar cell's own permittivity: 20 changes are off by 24%, 26% and 26% of their mean size; the sign is right in 20, 19 and 20 of 20.", "1/ε with doping or alloying, in rutile, perovskites and MgO, where Al in rutile has only a sign, in r²SCAN+rVV10, PBEsol and the LDA: 7 changes are off by 132%, 122% and 136% of their mean size (mark 50%); the sign is right in 8, 5 and 7 of 10 (mark 80%). That misses. Scored again afterwards, with each polar cell's own permittivity: 7 changes are off by 62%, 72% and 63% of their mean size; the sign is right in 8, 6 and 7 of 10.", "SrTiO₃'s permittivity between ±1 MV/cm at room temperature, from a fit that is probably extrapolated, and which of two directions in rutile a field lowers more, in r²SCAN+rVV10, PBEsol and the LDA: 1 value is off by 39%, 54% and 17%, or with signs 39%, 54% and 17% (mark 30%); the sign is right in 1, 1 and 1 of 1 (mark 100%). That misses.", "Undoped oxides' soft modes at room temperature, in r²SCAN+rVV10, PBEsol and the LDA: 11 values are off by a mean 17%, 27% and 15%, or with signs −14%, −27% and −9% (mark 15%). That misses.", "Undoped oxides' lattice constants at room temperature, in r²SCAN+rVV10, PBEsol and the LDA: 12 values are off by a mean 0.2%, 0.3% and 1.2%, or with signs −0.2%, −0.3% and −1.2% (mark 0.5%). That passes.", "Undoped oxides' optical permittivity, which for the first method is PBEsol's on its structure, in r²SCAN+rVV10, PBEsol and the LDA: 7 values are off by a mean 15%, 16% and 15%, or with signs 15%, 16% and 15% (mark 10%). That misses.", "Undoped oxides' gaps, mostly optical ones, in HSE06, the dielectric-dependent hybrid, r²SCAN+rVV10, PBEsol and the LDA: 18 values are off by a mean 8%, 6%, 29%, 42% and 40%, or with signs −2.6%, 3.0%, −29%, −42% and −40% (mark 10%); 11 changes are off by 38%, 20%, 38%, 48% and 43% of their mean size (mark 50%); the sign is right in 10, 11, 10, 9 and 10 of 11 (mark 80%). That passes.", "A ferroelectric cell's permittivity is that of one frozen domain. So a dopant or strain that makes it more polar can lower it here, and yet raise it at room temperature, by bringing the Curie point nearer. No such permittivity has a check against measurements.", "A finer k-mesh moved a soft mode's force constant by up to 0.1 eV/Å² in rutile, anatase and SrTiO₃, which is about 3% of a permittivity of 100, and 30% of one of 1,000. Equivalent axes can differ by as much. Four cases were repeated whole on finer meshes, which moved their gaps by under 1%.", "In the first 63 repeats in Quantum ESPRESSO, with other potentials, PBEsol's 1/ε differed by a median 3%. Soft crystals differed more: KTaO₃'s permittivity was about 330 here and 2,500 there, and BaO's 109 and 75.", "A doped cell is one arrangement, and not an average over them. So the arrangement, and the cell's shape, can decide the sign of a change, and of a trend with the share.", "The learned potential slightly favours polar forms. Of the first 135 cells that were searched again from another seed, two ended lower, by 1 and 4 meV per formula unit. "], "doubts": ["Some of these results are doubtful; see the notes after them."], "static_permittivity_along_a_b_c": {"PBEsol": [35.6, 78.6, 22.2]}, "mean_static_permittivity": {"PBEsol": 45.5}, "principal_static_permittivities": {"PBEsol": [21.4, 36.4, 78.6]}, "optical_permittivity_along_a_b_c": {"PBEsol": [5.27, 6.0, 5.54]}, "along each form's most polarisable axis (c in r²SCAN+rVV10 and the LDA, by r²SCAN+rVV10's values; b in PBEsol)": {"static_permittivity's_numerical_range": {"PBEsol": [74.2, 84.2]}, "permittivity_between_fields_of_±1_MV_per_cm": {"PBEsol": 65.4}, "energy_stored_in_each_field_J_per_cm3": {"PBEsol": [2.61, 2.61]}}, "soft_mode_along_a_b_c_per_cm": {"PBEsol": [100, 62, 352]}, "its_share_of_the_ions'_permittivity": {"PBEsol": [0.18, 0.19, 0.18]}, "the_cell's_lowest_and_highest_optical_vibration_per_cm": {"PBEsol": [51, 892]}, "gap_eV": {"PBEsol": 2.36, "HSE06": 4.19, "dielectric-dependent hybrid": 4.11}, "dielectric-dependent_hybrid's_share_of_exact_exchange": 0.163, "space_group": {"r²SCAN+rVV10": "P1, with a polar distortion", "PBEsol": "Cm, with a polar distortion", "LDA": "P1, with a polar distortion"}, "a_b_c_A": {"PBEsol": [3.821, 3.762, 10.061]}, "angles_deg": {"PBEsol": [90.0, 89.7, 90.0]}, "volume_per_formula_unit_A3": {"PBEsol": 36.16}, "changes": {"from": "anatase TiO₂, stress-free", "1000 over the mean static permittivity": {"PBEsol": 2.7, "methods_agree_on_the_sign": "yes"}, "the permittivity between fields of ±1 MV/cm along the most polarisable axis": {"PBEsol": 2.8, "methods_agree_on_the_sign": "no"}, "the gap, in eV": {"PBEsol": 0.22, "HSE06": 0.5, "dielectric-dependent hybrid": 0.61, "methods_agree_on_the_sign": "yes"}}, "notes_on_the_results": {"doubts": ["The anatase cell ends in another form in PBEsol than in r²SCAN+rVV10 and the LDA, so their values are for different structures, in which some distances differ by about 1.5 Å or more, even at one volume.", "From some starts the learned potential relaxed the anatase cell into another structure, which it put about 65 meV per formula unit lower, so that cell is probably only metastable.", "The anatase cell may be better seen as another phase, since in r²SCAN+rVV10 2 of its Ti's octahedra have twisted into trigonal prisms.", "The anatase cell may be better seen as another phase, since in the LDA 1 of its Ti's octahedra has twisted into a trigonal prism.", "The anatase cell is partly rebuilt, since in r²SCAN+rVV10 and the LDA its framework has 6 bonds that the ideal phase lacks.", "The anatase cell is at the edge of what counts as that phase, since in r²SCAN+rVV10 and the LDA its bonds or its shape have changed by more than the search itself allowed.", "The functionals end in different forms of the anatase cell, whose framework's bonds number 49 in r²SCAN+rVV10, 45 in PBEsol and 49 in the LDA.", "The functionals differ more than twofold on the static permittivity along each form's most polarisable axis (c in r²SCAN+rVV10 and the LDA, by r²SCAN+rVV10's values; b in PBEsol).", "The functionals end in different space groups, which adds to their differences.", "In r²SCAN+rVV10, PBEsol and the LDA the cell is polar, so its permittivity may be a frozen ferroelectric's, and far from that at room temperature."]}, "run_times": ["a search with the learned potential PET-MAD (23 atoms): 137 s on 16 vCPUs (AMD EPYC).", "a search with the learned potential PET-MAD (23 atoms): 245 s on 32 vCPUs (AMD EPYC).", "PBEsol relaxation in VASP, 5 runs (23 atoms): 107 to 927 s each on 16 vCPUs (AMD EPYC, Intel Xeon).", "PBEsol forces on displaced atoms in VASP, 8 runs (23 atoms): 727 to 1,581 s each on 16 vCPUs (AMD EPYC, Intel Xeon).", "r²SCAN+rVV10 relaxation in VASP, 3 runs (23 atoms): 400 to 1,248 s each on 16 vCPUs (AMD EPYC).", "PBEsol permittivity and Born charges by perturbation theory in VASP, 3 runs (23 atoms): 401 to 598 s each on 16 vCPUs (AMD EPYC, Intel Xeon).", "r²SCAN+rVV10 forces on displaced atoms in VASP, 7 runs (23 atoms): 533 to 1,198 s each on 16 vCPUs (AMD EPYC, Intel Xeon).", "LDA relaxation in VASP, 3 runs (23 atoms): 86 to 556 s each on 16 vCPUs (AMD EPYC, Intel Xeon).", "LDA forces on displaced atoms in VASP, 5 runs (23 atoms): 187 to 1,869 s each on 16 vCPUs (AMD EPYC).", "r²SCAN+rVV10 relaxation under constant forces in VASP, 2 runs (23 atoms): 626 to 731 s each on 16 vCPUs (AMD EPYC).", "r²SCAN+rVV10 levels on a fine mesh in VASP (23 atoms): 491 s on 16 vCPUs (AMD EPYC).", "PBEsol relaxation under constant forces in VASP (23 atoms): 281 s on 16 vCPUs (AMD EPYC).", "PBEsol levels on a fine mesh in VASP, 3 runs (23 atoms): 164 to 362 s each on 16 vCPUs (Intel Xeon).", "LDA permittivity and Born charges by perturbation theory in VASP (23 atoms): 335 s on 16 vCPUs (AMD EPYC).", "LDA relaxation under constant forces in VASP, 2 runs (23 atoms): 74 to 83 s each on 16 vCPUs (Intel Xeon).", "LDA levels on a fine mesh in VASP (23 atoms): 265 s on 16 vCPUs (Intel Xeon).", "HSE06 single point in VASP, 2 runs (23 atoms): 457 to 770 s each on 32 vCPUs (AMD EPYC, Intel Xeon).", "dielectric-dependent hybrid single point in VASP (23 atoms): 533 s on 32 vCPUs (Intel Xeon).", "a relaxation with the learned potential PET-MAD (23 atoms): 41 s on 8 vCPUs (Intel Xeon)."]}